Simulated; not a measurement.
{"material": "amorphous Ge₂₅As₂₀In₁₄Se₄₁", "family": "infrared chalcogenide glasses", "design": {"base": "Se", "second": "As", "second_percent": 20, "third": "Ge", "third_percent": 25, "fourth": "In", "fourth_percent": 14}, "nominal_atomic_percent": {"As": 20.0, "Ge": 25.0, "In": 14.0, "Se": 41.0}, "method": "One cell of this glass, which learned potentials quenched from the melt and DFT then relaxed. One cell's values scatter about the glass's. The melts were cooled under a load, which was chosen to bring six trial glasses near their measured densities. So fast a quench leaves more disorder than a real glass has, and the composition may really crystallise or unmix. VASP then calculated the cells in r²SCAN+rVV10 at one k-point, without spin. A cell counts as relaxed if no force is over 0.15 eV/Å. A learned potential proposes how the ions follow a strain or a field, and directions in which it slides are pinned. That can leave one cell's modulus a fifth too high. The moduli are Voigt's averages, an upper bound. Neighbours are counted within 0.4 Å of the sum of their covalent radii but not across four-membered rings, and their means are over the atoms. The mean bond length averages each kind of bond's median. The formation energy is from the elements' crystals and molecules, whose runs had their own cutoff and k-meshes, with no correction. The electrons' responses are plain r²SCAN's. The spectrum is of independent electrons on a finer mesh, with the empty bands raised by HSE06's shift. Tauc's line is fitted where α is 100,000 to 400,000 per cm. The index is at 1550 nm, from that spectrum alone. The index leaves out the defects' absorption, below the Tauc gap or under 0.25 eV in r²SCAN. A nearly gapless cell's index can be a fifth from the others'.", "check_against_measurements": {"summary": "Against measurements on chalcogenide films and glasses, this method's mean error, and its root-mean-square error in a change, were: density 3% low and 4% (32 cases, and 1 with no value); Young's modulus 14% low and 20% (32 cases); index 7% high and 11% (18 cases); dielectric constant κ 4% high and 24% (8 cases, and 2 with no value); Tauc gap 22% low and 29% (27 cases). Over amorphous materials of all sorts, they were 1% high and 2% for 50 bond lengths, and 1% high and 13% for 53 coordination numbers. Between like materials the Tauc gap did no better than predicting no change. There were too few cases to judge dielectric constant κ. No formation energy or thermal conductivity was compared.", "properties": {"density": {"bar": "met", "least_change_taken_as_resolved": "10%"}, "Young's modulus": {"bar": "missed, with an error in a change of 20%, against a bar of 13% and 44% for predicting no change", "least_change_taken_as_resolved": "22%"}, "refractive index": {"bar": "missed, with an error in a change of 11%, against a bar of 3.5% and 22% for predicting no change", "least_change_taken_as_resolved": "13%"}, "mean bond length": {"bar": "missed, with an error in a change of 2.7% among films, against a bar of 2% and 22% for predicting no change", "least_change_taken_as_resolved": "4%"}, "mean coordination number": {"bar": "missed, with an error in a change of 13% (15% among films), against a bar of 10% and 69% for predicting no change", "least_change_taken_as_resolved": "17%"}}, "failed": {"Tauc gap, between like materials": "an error in a change of 29%, against a bar of 9% and 24% for predicting no change"}}, "atoms_in_the_cell": {"As": 20, "Ge": 25, "In": 14, "Se": 41}, "density_g_per_cm3": 5.08, "youngs_modulus_gpa": 33.716, "mean_coordination": 3.24, "mean_bond_length_angstrom": 2.537, "formation_energy_ev_per_atom": -0.198, "bulk_modulus_gpa": 25.765, "shear_modulus_gpa": 13.151, "failures": [], "structure_from_the_learned_potential": {"cubic_cell_side_angstrom": 13.767, "positions_angstrom": {"As": [[6.102, 2.517, 4.877], [6.877, 0.468, 9.132], [7.641, 11.307, 8.065], [5.214, 10.745, 7.617], [7.9, 12.046, 12.269], [3.396, 13.649, 8.568], [6.705, 0.336, 11.568], [13.725, 3.965, 5.711], [1.974, 12.559, 10.293], [7.111, 3.137, 1.023], [5.993, 4.975, 2.124], [11.579, 0.195, 2.458], [13.474, 1.198, 7.996], [12.364, 11.887, 5.453], [1.711, 0.363, 6.846], [9.017, 4.759, 3.117], [6.587, 6.475, 5.134], [5.012, 3.779, 6.711], [13.267, 0.041, 4.227], [7.186, 7.431, 7.253]], "Ge": [[8.277, 2.388, 12.252], [9.408, 1.185, 8.686], [3.07, 10.241, 10.527], [5.457, 8.52, 8.526], [5.598, 2.609, 8.81], [7.994, 5.592, 8.806], [1.246, 13.014, 2.418], [8.707, 9.37, 6.971], [4.199, 13.199, 11.709], [8.136, 1.226, 2.345], [2.36, 6.2, 2.039], [7.892, 10.422, 10.419], [10.967, 6.663, 6.235], [4.11, 5.272, 0.597], [0.015, 5.49, 1.429], [11.907, 11.788, 1.227], [12.503, 1.809, 5.803], [0.7, 7.346, 12.551], [0.378, 6.669, 8.996], [9.536, 13.594, 4.0], [12.835, 5.255, 3.709], [1.866, 8.619, 8.492], [8.848, 5.536, 5.421], [12.44, 12.769, 7.759], [12.6, 5.327, 7.545]], "In": [[13.286, 3.914, 11.104], [7.534, 8.473, 3.679], [3.957, 9.114, 0.171], [7.113, 6.873, 0.555], [1.762, 2.059, 13.588], [9.988, 6.832, 10.214], [10.558, 8.596, 13.467], [3.504, 7.945, 5.195], [5.059, 1.55, 0.872], [10.368, 12.783, 11.669], [12.177, 2.225, 0.698], [1.157, 11.498, 6.059], [4.95, 13.292, 3.937], [2.616, 2.812, 6.011]], "Se": [[6.573, 9.313, 1.379], [10.156, 1.452, 5.76], [3.431, 1.994, 9.739], [1.651, 9.693, 12.496], [11.433, 4.117, 9.225], [13.532, 1.483, 12.093], [0.049, 10.881, 2.292], [9.234, 10.042, 4.809], [3.173, 13.628, 0.186], [6.268, 4.546, 10.141], [4.932, 10.914, 12.195], [3.784, 3.484, 12.824], [10.336, 12.542, 8.848], [9.416, 6.968, 2.342], [6.532, 13.151, 1.828], [1.627, 4.965, 10.067], [9.476, 1.024, 0.267], [6.474, 0.323, 5.86], [12.222, 7.424, 4.39], [12.961, 7.979, 0.683], [2.812, 5.54, 4.299], [9.221, 6.386, 12.76], [0.238, 11.265, 8.829], [4.013, 2.069, 3.575], [10.325, 1.61, 10.99], [2.68, 8.53, 2.395], [12.164, 4.718, 13.464], [3.727, 7.013, 7.98], [12.579, 12.013, 12.746], [8.497, 3.919, 7.142], [10.115, 9.57, 10.874], [10.797, 8.464, 7.807], [6.617, 8.353, 10.585], [1.22, 8.869, 6.106], [0.79, 2.937, 2.047], [11.129, 3.654, 3.164], [5.298, 9.934, 5.335], [2.845, 11.767, 3.847], [12.716, 7.585, 10.721], [9.893, 10.542, 1.343], [4.727, 6.886, 12.725]]}}, "structure_relaxed_by_dft": {"cubic_cell_side_angstrom": 13.868, "positions_angstrom": {"As": [[6.156, 2.674, 4.968], [6.833, 0.358, 9.233], [7.788, 11.315, 8.138], [5.339, 10.995, 7.652], [7.922, 12.14, 12.375], [3.59, 13.764, 8.648], [6.699, 0.297, 11.681], [0.155, 4.004, 5.676], [2.281, 12.671, 10.46], [7.299, 3.298, 1.051], [6.172, 5.1, 2.153], [11.785, 0.266, 2.438], [13.698, 1.235, 8.022], [12.514, 12.048, 5.464], [1.853, 0.35, 6.908], [9.301, 4.757, 3.065], [6.834, 6.51, 5.14], [5.063, 3.851, 6.875], [13.47, 0.076, 4.226], [6.906, 7.533, 7.334]], "Ge": [[8.246, 2.431, 12.368], [9.275, 1.085, 8.656], [3.17, 10.347, 10.798], [4.81, 9.185, 9.287], [5.719, 2.609, 8.93], [7.984, 5.699, 8.669], [1.309, 13.066, 2.442], [8.665, 9.256, 7.051], [4.28, 13.265, 11.991], [8.269, 1.327, 2.391], [2.538, 6.22, 2.39], [7.926, 10.55, 10.5], [11.125, 6.616, 6.173], [4.199, 5.384, 0.75], [0.437, 5.339, 1.496], [11.991, 11.93, 1.22], [12.778, 1.865, 5.824], [13.698, 6.362, 12.893], [0.23, 6.563, 9.034], [9.786, 13.79, 4.031], [13.175, 5.358, 3.659], [1.588, 8.653, 8.636], [9.03, 5.534, 5.382], [12.597, 12.928, 7.793], [12.74, 5.24, 7.442]], "In": [[13.159, 3.64, 10.883], [7.766, 8.524, 3.693], [3.382, 9.02, 0.048], [7.154, 7.106, 0.607], [1.813, 2.13, 13.519], [9.89, 6.967, 10.144], [10.504, 8.866, 13.455], [3.643, 8.011, 5.716], [5.174, 1.73, 0.927], [10.385, 12.963, 11.723], [12.245, 2.369, 0.629], [1.186, 11.542, 6.161], [4.986, 13.468, 3.902], [2.682, 2.859, 6.208]], "Se": [[6.672, 9.469, 1.561], [10.424, 1.489, 5.848], [3.566, 1.991, 9.904], [1.502, 9.267, 12.095], [11.52, 3.781, 8.835], [13.692, 1.362, 12.114], [0.065, 10.96, 2.212], [9.206, 10.22, 4.986], [3.225, 13.836, 0.281], [6.502, 4.536, 10.217], [4.832, 10.923, 12.59], [3.89, 3.601, 13.01], [10.466, 12.669, 8.9], [9.608, 6.998, 2.33], [6.626, 13.378, 1.808], [1.477, 4.841, 10.091], [9.567, 1.098, 0.258], [6.505, 0.432, 5.853], [12.394, 7.463, 4.366], [12.861, 8.182, 0.389], [3.335, 5.663, 4.591], [9.137, 6.665, 12.778], [0.236, 11.395, 8.855], [4.076, 2.179, 3.606], [10.202, 1.675, 10.936], [2.672, 8.58, 2.499], [11.808, 4.539, 12.997], [3.737, 7.243, 8.379], [12.581, 12.094, 12.801], [8.547, 3.93, 7.116], [10.151, 9.712, 10.848], [10.85, 8.416, 7.766], [6.658, 8.52, 10.671], [1.221, 8.887, 6.152], [0.836, 2.896, 1.949], [11.448, 3.708, 3.18], [5.382, 9.961, 5.48], [2.928, 11.853, 3.899], [12.507, 7.325, 10.716], [9.922, 10.771, 1.356], [4.781, 6.985, 12.936]]}}, "run_times": ["melt and quench on a learned NEP in LAMMPS, and an anneal on PET-MAD-S 1.6, 6 runs (100 atoms): 1,017 to 1,588 s each on 4 vCPUs (AMD EPYC).", "r²SCAN+rVV10 relaxation in VASP, 6 runs (100 atoms): 600 to 1,342 s each on 16 vCPUs (AMD EPYC, Intel Xeon).", "r²SCAN response to a field in VASP, 4 runs (100 atoms): 1,745 to 3,956 s each on 16 vCPUs (AMD EPYC).", "r²SCAN+rVV10 force constants in VASP, 4 runs (100 atoms): 420 to 824 s each on 16 vCPUs (AMD EPYC).", "r²SCAN+rVV10 elastic constants in VASP, 6 runs (100 atoms): 510 to 1,672 s each on 16 vCPUs (AMD EPYC, Intel Xeon).", "HSE06 levels in VASP, 4 runs (100 atoms): 200 to 311 s each on 16 vCPUs (AMD EPYC, Intel Xeon).", "r²SCAN optical spectrum in VASP, 4 runs (100 atoms): 399 to 784 s each on 16 vCPUs (AMD EPYC)."]}